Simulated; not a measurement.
{"formula": "ScCo5Al4", "space_group": "P4/mmm", "property": "magnetic ground state among collinear orders", "method": {"name": "r²SCAN", "program": "dft", "known_error": "On metals of V to Ni other than oxides and halides in our tests, it told rightly whether a magnet has a net moment or is an antiferromagnet in 82 of 96, made strong magnets' net moments 14% too large on average, and gave moments to 13 of 22 that have no magnetic order. Its competing phases and elements may have used any of our builds. Put on one zero, their energies agreed within 0.13 meV per atom in nine of ten, but about one magnetic run in fifty ended in another state."}, "notes": ["The moments are spins alone, and a site's is that within a sphere whose radius is about 0.4 of its atom's shortest bond.", "A label such as Co1 counts that element's sites, in the structure's order.", "r²SCAN puts the magnetic metals Cr, Fe and Co too low in energy beside many of their compounds, so one that has been made can seem unstable, most of all where that element is among its competing phases.", "Plain r²SCAN's moments in the antiferromagnetic metals that we tested were about right where the measured ones are large, but 1 to 2 μB too high where those are about 2 μB or less. Plain r²SCAN also gives moments, small or large, to many metals that have no magnetic order."], "caution": "Some of these results are doubtful; see the notes after them.", "values": {"magnetic_order": "antiferromagnetic", "kind_of_order_is_decided_in_this_method": true, "net_moment_μB_per_formula_unit": 0.0, "site_moments_μB": {"Co1": [0.57, -0.57], "Co2": [0.8, -0.8], "Co3": [0.66, -0.66]}, "list_of_orders": [{"order": "spins opposed in all of the Co2–Co3 pairs at 2.76 Å, all of the Co1–Co3 pairs at 2.77 Å, none of the Co1–Co1 pairs at 2.91 Å and none of the Co2–Co2 pairs at 3.26 Å", "energy_meV_per_magnetic_atom": 0}, {"order": "spins opposed in all of the Co2–Co3 pairs at 2.76 Å, all of the Co1–Co3 pairs at 2.77 Å, none of the Co1–Co1 pairs at 2.91 Å and all of the Co2–Co2 pairs at 3.26 Å", "energy_meV_per_magnetic_atom": 0.3}, {"order": "spins opposed in all of the Co2–Co3 pairs at 2.76 Å, all of the Co1–Co3 pairs at 2.77 Å, half of the Co1–Co1 pairs at 2.91 Å and none of the Co2–Co2 pairs at 3.26 Å", "energy_meV_per_magnetic_atom": 2.0}, {"order": "the ground state's order (spins opposed in none of the Co2–Co3 pairs at 2.76 Å, all of the Co1–Co3 pairs at 2.77 Å, half of the Co1–Co1 pairs at 2.91 Å and none of the Co2–Co2 pairs at 3.26 Å)", "energy_meV_per_magnetic_atom": 6.9}]}, "structure": {"cell": {"a": 2.878, "c": 14.666}, "sites": [["Sc", "1a", 0, 0, 0], ["Co", "1d", 0.5, 0.5, 0.5], ["Co", "2h", 0.5, 0.5, 0.1168], ["Co", "2h", 0.5, 0.5, 0.3095], ["Al", "2g", 0, 0, 0.2107], ["Al", "2g", 0, 0, 0.404]], "relaxed_in": "r²SCAN", "starting_structure": "a calculated one from the Alexandria database"}, "ground_state": {"method": "r²SCAN", "program": "dft", "energy_above_hull_meV_per_atom": 43}, "notes_on_the_results": {"notes": ["By their coarse meshes of k-points, the list's energies can be several meV off.", "Spins are opposed in all of the Co1–Co3 pairs at 2.79 Å and in none of the Co2–Co3 pairs at 2.83 Å.", "This is the lowest state found from 28 collinear starts. The list's distances and energies, per Co, are from rougher runs with fewer k-points, on the structure relaxed from parallel spins. With the two compared states relaxed and with the full k-points, this state lies 4.8 meV per Co below the state that parallel spins led to. The order that is lowest in the list ends 4.8 meV per Co above this one. Some spins of a parallel start turned over by themselves, so there is no relaxed parallel state to compare with. The list leaves out further states, from +4.7 up.", "In its magnetic order, a distortion strains the crystal by up to 1.0%, which is averaged out in the structure that is given."]}}